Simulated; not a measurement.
{"material": "amorphous SiO₂/largely crystalline HfO₂ with an oxide layer of 75% Tm and 25% In", "family": "dipole layers between amorphous silica and largely crystalline hafnia", "design": {"dopant": "Tm", "codopant": "In", "share": 25}, "added_cations_1e14_per_cm2": {"In": 1.81, "Tm": 5.44}, "method": "Learned potentials made this structure. NEP89 quenched the two films, and PET-MAD relaxed them, and then, with every mass set to 25 u, melted the middle of the stack at 5000 K, held it at 3200 K for 4.5 ps, cooled it to 1400 K in 9 ps and then to 100 K, and relaxed it. r²SCAN in our DFT code at 500 eV (PAW, Γ point, dipole correction) then relaxed it for up to 12 steps, towards 0.12 eV/Å. Atoms tagged 0 stayed where the potentials put them, and those tagged 2 moved as one body. The undoped stacks' and crystalline oxides' values were calculated beforehand in our DFT code, with the same PAW files. A threshold shift is the vacuum step of a blank, which is the same stack with a layer of HfO₂, less this stack's. The learned potential is poor for open 4f shells, so it melted Lu in place of Tm, and only the DFT relaxation tells the two apart. There Tm is trivalent, with its 4f electrons held in the core, so their levels are left out of the gap.", "check_against_measurements": "This method missed its check: for six elements, differences between mean shifts were 0.32 V off, where 0.25 was allowed and predicting no change gives 0.44. That supports a large change's direction, and not its size. The other quantities are unchecked. No measured shift was compared for In. No measured shift was compared for Tm.", "limits": "There is no silicon channel, gate metal or fixed charge, and the layer was put at the interface by hand. The potentials have no explicit long-range electrostatics. PET-MAD's energies favour large dipoles more than r²SCAN's do, so it probably exaggerates differences between layers. The slab's free faces can set its gap. The melt's height is fixed by an assumed volume for each oxide, which the added thickness mostly repeats.", "note": "This is one small glass. Its step scatters from glass to glass by 0.6 to 1.2 V, depending on the layer, so only the mean of many is a prediction. A state's shares are as our DFT code divides it among the atoms, and another division would give other shares.", "caution": "Some of these results are doubtful; see the notes after them.", "zero_of_the_shifts": "The blank only adds HfO₂ to HfO₂, which should shift nothing, yet its vacuum step lies 0.26 ± 0.05 V from that of the stack with no layer, for an unknown cause. So the zero of these shifts is unsure by about that much, and those from the blank were mostly more negative than the measured ones. This layer's mean shift is negative from the blank and positive from the stack with no layer, so the calculation doesn't show which way it moves a threshold.", "threshold_shift_of_all_cells_V": {"mean": -0.171, "standard_error": 0.075, "cells": 128, "mean_from_the_stack_with_no_layer": 0.094}, "r2SCAN": {"vacuum_step_hafnia_less_silica_eV": -0.612, "slab_gap_eV": 4.121, "highest_filled_state_shares": {"O": 0.95, "Si": 0.0, "Hf": 0.03, "Tm": 0.01, "In": 0.01}, "lowest_empty_state_shares": {"O": 0.58, "Si": 0.05, "Hf": 0.14, "Tm": 0.08, "In": 0.15}, "threshold_shift_V": -1.007, "largest_force_left_eV_per_angstrom": 0.037, "dopants": {"In": {"effective_coordination_number": 4.96, "oxygen_bond_angstrom": 2.125, "share_of_its_oxygens_on_Si": 0.27, "share_of_its_oxygens_on_Hf": 0.73}, "Tm": {"effective_coordination_number": 5.43, "oxygen_bond_angstrom": 2.23, "share_of_its_oxygens_on_Si": 0.56, "share_of_its_oxygens_on_Hf": 0.48}}, "Si_O_Si_bridges": 42, "oxygens_on_one_Si": 12, "O_O_bonds": 0}, "structure_from_the_learned_potentials": {"cell_angstrom": [10.5, 10.5, 29.0], "elements": "O O O O O O Si Si O Si Si O Si Si O O O Si O O O O O Si O Si O O O O O O Si O O Si Si Si O Si O O O O Si O O O Si O O Si Si Si O Si O O O Si O Si O O O Si O O O Si O O O Hf O Hf O O Hf O O O O O Hf Hf O O O O O O Hf O Hf O O O O Hf O O O O O O Hf Hf Hf Hf O O Hf O O O Hf Hf O O O Hf O O O Hf Hf Hf O Hf O O O Hf Hf O O Hf O O O O O Hf Tm O O Tm O O Tm In O O In O O Tm Tm O O O O Tm", "tags": "01001011010111000000111110000110010111011001010100001110001000111111111121122112221212221211211211112221111212112222212221212222212112111211211111111111111111111111", "positions_angstrom": [[6.141, 8.973, 7.34], [10.249, 3.975, 12.308], [9.391, 1.949, 9.1], [10.166, 5.298, 6.294], [0.777, 7.637, 9.86], [6.963, 2.756, 8.452], [8.357, 3.182, 9.24], [1.432, 0.344, 14.249], [1.742, 6.793, 5.522], [4.167, 8.601, 10.487], [8.683, 5.002, 6.9], [8.747, 0.316, 11.2], [8.645, 3.476, 12.417], [1.401, 7.452, 11.321], [5.403, 3.307, 6.494], [3.148, 7.397, 7.698], [1.824, 9.548, 8.023], [3.17, 6.574, 6.294], [3.683, 3.306, 8.472], [4.172, 9.455, 9.089], [6.487, 7.215, 12.708], [6.474, 9.99, 13.555], [8.914, 6.564, 11.974], [3.329, 3.447, 10.046], [4.816, 7.198, 10.112], [0.199, 6.823, 6.044], [8.494, 9.266, 6.616], [4.538, 7.1, 5.565], [6.724, 8.22, 5.044], [3.631, 2.266, 11.136], [2.698, 1.076, 13.357], [7.877, 6.436, 6.678], [0.592, 8.653, 8.61], [1.717, 3.69, 10.285], [10.077, 9.801, 9.093], [9.011, 0.394, 9.648], [9.726, 7.209, 13.267], [5.283, 7.353, 15.549], [7.638, 0.006, 8.854], [7.392, 6.043, 12.061], [6.569, 7.896, 19.874], [3.407, 5.007, 6.545], [8.854, 4.558, 8.473], [10.021, 6.104, 14.454], [5.357, 8.448, 5.983], [8.517, 2.369, 13.59], [4.016, 9.436, 6.325], [0.253, 0.026, 13.286], [8.147, 7.855, 5.834], [7.968, 3.675, 6.214], [6.979, 1.038, 6.507], [7.304, 10.127, 7.327], [3.346, 2.434, 12.737], [5.29, 5.705, 9.941], [5.052, 9.24, 11.668], [4.506, 4.257, 7.461], [0.11, 7.644, 7.446], [5.345, 5.358, 8.374], [7.548, 4.658, 12.984], [3.329, 9.028, 7.773], [9.567, 7.525, 5.066], [6.842, 2.643, 6.842], [8.178, 3.333, 10.867], [2.395, 9.696, 14.896], [2.762, 8.31, 11.245], [5.794, 8.659, 12.995], [4.21, 4.698, 10.619], [4.13, 7.526, 16.686], [6.738, 5.613, 10.651], [1.224, 4.301, 11.697], [4.778, 8.3, 14.262], [4.695, 2.527, 13.611], [10.432, 3.749, 23.954], [8.465, 7.033, 19.7], [8.577, 0.102, 15.424], [10.43, 10.439, 22.428], [5.18, 9.321, 22.141], [10.274, 7.954, 19.879], [7.071, 4.208, 18.18], [5.18, 6.599, 21.942], [5.181, 4.069, 22.132], [6.928, 3.75, 23.951], [3.456, 10.491, 20.32], [8.68, 9.324, 22.136], [5.206, 9.473, 19.813], [6.93, 5.188, 22.422], [10.433, 6.555, 23.894], [10.428, 1.306, 23.905], [1.252, 0.43, 17.973], [1.679, 9.319, 22.137], [0.068, 5.475, 20.235], [3.375, 5.452, 20.341], [1.679, 7.847, 23.525], [8.48, 8.477, 18.078], [1.916, 2.166, 16.999], [8.681, 4.074, 22.139], [8.848, 0.67, 17.964], [3.333, 2.055, 18.614], [5.534, 10.179, 17.973], [3.709, 5.322, 16.806], [5.188, 1.348, 21.944], [8.68, 6.602, 21.939], [3.427, 8.995, 23.956], [0.18, 3.631, 16.561], [8.746, 5.796, 18.013], [1.732, 8.365, 18.4], [5.016, 1.688, 17.588], [1.68, 2.6, 23.53], [10.496, 4.434, 18.536], [5.18, 7.848, 23.528], [2.268, 6.229, 15.518], [5.434, 5.594, 18.09], [10.432, 5.186, 22.422], [3.431, 6.552, 23.897], [1.685, 6.596, 21.939], [10.428, 8.996, 23.952], [3.43, 10.433, 22.427], [5.144, 6.333, 19.893], [6.929, 6.556, 23.896], [6.93, 8.997, 23.954], [8.681, 1.354, 21.944], [10.392, 9.37, 18.393], [1.682, 4.067, 22.135], [3.904, 7.9, 19.727], [3.431, 3.747, 23.952], [3.431, 5.185, 22.422], [8.679, 7.852, 23.524], [5.182, 2.602, 23.526], [3.433, 1.305, 23.897], [8.358, 1.437, 19.738], [1.676, 1.347, 21.947], [7.042, 5.331, 20.172], [5.241, 5.725, 15.265], [6.93, 10.439, 22.429], [1.83, 1.151, 19.805], [10.374, 0.311, 20.202], [6.103, 1.312, 15.809], [8.681, 2.601, 23.531], [1.875, 5.576, 18.152], [3.529, 1.166, 16.246], [6.935, 1.307, 23.904], [0.872, 1.462, 15.341], [6.957, 0.058, 20.326], [1.82, 6.857, 19.756], [4.548, 0.384, 14.59], [7.788, 3.678, 16.341], [8.848, 3.33, 19.078], [6.148, 3.534, 14.97], [5.193, 3.597, 16.883], [8.806, 8.275, 14.011], [8.671, 10.42, 13.273], [2.091, 8.185, 16.294], [0.52, 7.907, 12.584], [6.737, 7.914, 16.012], [7.31, 9.924, 16.863], [1.572, 5.862, 11.658], [1.05, 2.84, 18.993], [9.16, 2.001, 15.971], [8.868, 7.304, 16.107], [6.573, 2.348, 18.862], [0.022, 8.49, 16.503], [2.209, 3.669, 12.916], [2.753, 3.758, 15.995], [1.129, 4.658, 14.887]]}, "structure_after_r2SCAN": {"cell_angstrom": [10.5, 10.5, 29.0], "elements": "O O O O O O Si Si O Si Si O Si Si O O O Si O O O O O Si O Si O O O O O O Si O O Si Si Si O Si O O O O Si O O O Si O O Si Si Si O Si O O O Si O Si O O O Si O O O Si O O O Hf O Hf O O Hf O O O O O Hf Hf O O O O O O Hf O Hf O O O O Hf O O O O O O Hf Hf Hf Hf O O Hf O O O Hf Hf O O O Hf O O O Hf Hf Hf O Hf O O O Hf Hf O O Hf O O O O O Hf Tm O O Tm O O Tm In O O In O O Tm Tm O O O O Tm", "tags": "01001011010111000000111110000110010111011001010100001110001000111111111121122112221212221211211211112221111212112222212221212222212112111211211111111111111111111111", "positions_angstrom": [[6.141, 8.973, 7.34], [10.316, 4.212, 12.18], [9.391, 1.949, 9.1], [10.166, 5.298, 6.294], [0.912, 7.666, 9.846], [6.963, 2.756, 8.452], [8.36, 3.187, 9.236], [1.664, 0.712, 14.212], [1.742, 6.793, 5.522], [4.258, 8.695, 10.505], [8.683, 5.002, 6.9], [8.802, 0.378, 11.174], [8.732, 3.729, 12.345], [1.513, 7.641, 11.33], [5.403, 3.307, 6.494], [3.148, 7.397, 7.698], [1.824, 9.548, 8.023], [3.17, 6.574, 6.294], [3.683, 3.306, 8.472], [4.172, 9.455, 9.089], [6.637, 7.517, 12.605], [6.669, 10.361, 13.382], [9.035, 6.845, 11.873], [3.375, 3.57, 10.025], [4.828, 7.26, 10.127], [0.199, 6.823, 6.044], [8.494, 9.266, 6.616], [4.538, 7.1, 5.565], [6.724, 8.22, 5.044], [3.669, 2.39, 11.085], [2.944, 1.384, 13.333], [7.877, 6.436, 6.678], [0.592, 8.653, 8.61], [1.787, 3.95, 10.23], [10.077, 9.801, 9.093], [9.021, 0.405, 9.627], [9.818, 7.526, 13.167], [5.572, 7.804, 15.483], [7.638, 0.006, 8.854], [7.51, 6.331, 11.956], [6.92, 8.515, 19.721], [3.407, 5.007, 6.545], [8.854, 4.558, 8.473], [10.18, 6.48, 14.371], [5.357, 8.448, 5.983], [8.623, 2.683, 13.562], [4.016, 9.436, 6.325], [0.489, 0.362, 13.248], [8.147, 7.855, 5.834], [7.968, 3.675, 6.214], [6.979, 1.038, 6.507], [7.304, 10.127, 7.327], [3.526, 2.727, 12.675], [5.36, 5.794, 9.923], [5.204, 9.444, 11.552], [4.506, 4.257, 7.461], [0.11, 7.644, 7.446], [5.345, 5.358, 8.374], [7.676, 4.95, 12.885], [3.329, 9.028, 7.773], [9.567, 7.525, 5.066], [6.842, 2.643, 6.842], [8.194, 3.423, 10.847], [2.665, 10.12, 14.886], [2.876, 8.473, 11.302], [5.999, 8.998, 12.89], [4.31, 4.773, 10.622], [4.42, 7.95, 16.623], [6.842, 5.809, 10.579], [1.314, 4.519, 11.656], [5.019, 8.712, 14.197], [4.902, 2.925, 13.47], [10.793, 4.446, 23.803], [8.811, 7.632, 19.569], [8.87, 0.5, 15.39], [10.792, 11.136, 22.278], [5.542, 10.018, 21.99], [10.609, 8.58, 19.754], [7.407, 4.762, 18.015], [5.541, 7.296, 21.791], [5.542, 4.766, 21.981], [7.29, 4.446, 23.8], [3.827, 11.155, 20.174], [9.042, 10.021, 21.985], [5.542, 10.075, 19.716], [7.292, 5.884, 22.271], [10.794, 7.252, 23.743], [10.79, 2.002, 23.755], [1.599, 0.983, 17.879], [2.041, 10.016, 21.986], [0.412, 6.096, 20.065], [3.729, 6.083, 20.188], [2.041, 8.544, 23.375], [8.804, 9.051, 17.961], [2.195, 2.69, 16.848], [9.043, 4.771, 21.989], [9.207, 1.248, 17.842], [3.623, 2.711, 18.461], [5.804, 10.745, 17.858], [4.019, 5.774, 16.678], [5.549, 2.045, 21.794], [9.042, 7.298, 21.788], [3.789, 9.692, 23.805], [0.473, 4.133, 16.417], [9.078, 6.368, 17.854], [2.072, 8.934, 18.278], [5.3, 2.254, 17.469], [2.042, 3.297, 23.38], [10.822, 5.022, 18.368], [5.541, 8.545, 23.378], [2.596, 6.699, 15.323], [5.752, 6.093, 17.972], [10.794, 5.882, 22.272], [3.792, 7.249, 23.747], [2.046, 7.293, 21.789], [10.79, 9.693, 23.802], [3.792, 11.13, 22.277], [5.502, 6.95, 19.731], [7.291, 7.252, 23.746], [7.292, 9.694, 23.804], [9.043, 2.051, 21.794], [10.737, 9.943, 18.249], [2.044, 4.764, 21.985], [4.255, 8.52, 19.588], [3.793, 4.443, 23.802], [3.793, 5.882, 22.272], [9.041, 8.548, 23.373], [5.543, 3.298, 23.376], [3.794, 2.001, 23.746], [8.73, 2.047, 19.603], [2.038, 2.044, 21.797], [7.4, 5.974, 20.035], [5.561, 6.197, 15.148], [7.292, 11.136, 22.279], [2.171, 1.782, 19.672], [10.708, 0.953, 20.079], [6.385, 1.816, 15.678], [9.042, 3.298, 23.38], [2.201, 6.146, 17.983], [3.815, 1.686, 16.146], [7.296, 2.003, 23.754], [1.111, 1.894, 15.241], [7.31, 0.698, 20.176], [2.162, 7.441, 19.614], [4.798, 0.763, 14.539], [8.078, 4.191, 16.187], [9.167, 3.939, 18.944], [6.43, 3.934, 14.81], [5.473, 4.114, 16.717], [8.916, 8.612, 13.899], [8.88, 10.752, 13.267], [2.384, 8.579, 16.21], [0.597, 8.237, 12.489], [6.991, 8.421, 15.962], [7.581, 10.44, 16.833], [1.663, 6.078, 11.795], [1.339, 3.426, 18.844], [9.43, 2.465, 15.878], [9.136, 7.815, 16.032], [6.91, 2.917, 18.679], [0.332, 8.956, 16.402], [2.326, 3.894, 12.838], [3.038, 4.25, 15.818], [1.424, 5.154, 14.719]]}, "notes_on_the_results": {"known_limit": "Where our DFT code holds a lanthanide's 4f shell in the core, it uses pslibrary's PAW files with an added f projector. That projector was set by agreement with VASP, so a repeat in VASP isn't wholly independent. "}, "run_times": ["melt and quench of 2 cells with the learned potential PET-MAD, 64 runs (164 atoms): 2,062 to 6,628 s each on 4 vCPUs (AMD EPYC, Intel Xeon).", "r²SCAN relaxation in our DFT code, 128 runs (164 atoms): 166 to 1,168 s each on 16 vCPUs (AMD EPYC, Intel Xeon).", "HSE06 single point in our DFT code, 4 runs (164 atoms): 522 to 1,091 s each on 16 vCPUs (AMD EPYC, Intel Xeon)."]}